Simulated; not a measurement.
{"series": "elimination from an adsorbed fragment, as the crystal changes (reaction: GeH₃* → GeH* + H₂(g); face: (001)-2×1; cover of the other sites: H; site: the two atoms of one dimer)", "what_changes": "the crystal", "about": "These values are gathered from the members' own records, and the series may have further members that aren't given here. A pair of members is compared in the methods that have both. The methods disagree on it if two put it in opposite orders, each by more than any stated margin, and it's otherwise too close to tell if one is within that margin. Signs are counted likewise. A percentage is null where the mean size is within the margin. Agreement between methods doesn't show that they're right.", "quantities": [{"quantity": "the barrier from the lowest earlier minimum on the surface to the saddle, in eV", "methods_and_checks": [{"for": ["Ge, at the two atoms of one dimer (Ge–GeH₃ and Ge–H)"], "about": "Plane-wave PAW DFT on slabs in the DFT code, with no zero-point terms. A learned potential proposed the structures, r²SCAN+rVV10 converged them, and any other method is a single point on those. This sort of step hasn't been checked against measurements. Where 17 of our saddles' energies from the gas were set against experiments, mostly for small molecules on silicon and metals, r²SCAN+rVV10 was off by 0.38 eV on average (70% of their mean size), and too low in 16. On the same structures the error was 0.30 eV (55%) in rev-vdW-DF2, 0.28 eV (51%) in RPBE. RPBE has no dispersion term, so can put a state that dispersion binds, as it does a large adsorbed molecule, far too high. The methods' agreement is therefore also counted without it."}, {"for": ["Si, at the two atoms of one dimer (Si–GeH₃ and Si–H)"], "about": "Plane-wave PAW DFT on slabs in the DFT code, with no zero-point terms. A learned potential proposed the structures, r²SCAN+rVV10 converged them, and any other method is a single point on those. This sort of step hasn't been checked against measurements. Where 17 of our saddles' energies from the gas were set against experiments, mostly for small molecules on silicon and metals, r²SCAN+rVV10 was off by 0.38 eV on average (70% of their mean size), and too low in 16. On the same structures the error was 0.30 eV (55%) in rev-vdW-DF2, 0.28 eV (51%) in RPBE. RPBE has no dispersion term, so can put a state that dispersion binds, as it does a large adsorbed molecule, far too high. The methods' agreement is therefore also counted without it. A value “on a cluster” is a hybrid's on the slab, corrected to the named method on a cluster that is cut from it, and so isn't independent of that hybrid's."}], "members": [{"member": "Ge, at the two atoms of one dimer (Ge–GeH₃ and Ge–H)", "note": "Its own record lists a doubt.", "r²SCAN+rVV10": 1.74, "HSE06-D3(BJ)": 1.78, "rev-vdW-DF2": 1.56, "RPBE": 1.66, "ωB97M-V": 1.88}, {"member": "Si, at the two atoms of one dimer (Si–GeH₃ and Si–H)", "note": "Its own record lists a doubt. In its lowest product a fragment is also bonded to a further atom of the surface, and other members may have missed such a form.", "r²SCAN+rVV10": 1.71, "CCSD(T) on a cluster": 1.89, "HSE06-D3(BJ)": 1.76, "rev-vdW-DF2": 1.54, "RPBE": 1.63, "ωB97M-V": 1.85}], "agreement": {"margin": 0.03, "all methods but RPBE and CCSD(T) on a cluster": {"on_each_member's_sign": {"agree": 2, "disagree": 0}, "on_each_pair's_order": {"agree": 0, "disagree": 0, "too_close_to_tell": 1}}, "all methods": {"on_each_member's_sign": {"agree": 2, "disagree": 0}, "on_each_pair's_order": {"agree": 0, "disagree": 0, "too_close_to_tell": 1}}, "HSE06-D3(BJ) against r²SCAN+rVV10": {"on_each_member's_sign": {"agree": 2, "disagree": 0}, "on_each_pair's_order": {"agree": 0, "disagree": 0, "too_close_to_tell": 1}, "mean_difference": 0.045, "mean_absolute_difference_as_percent_of_the_mean_size": 2.6, "mean_absolute_difference_in_changes_between_members_as_percent_of_their_mean_size": 33.3}, "rev-vdW-DF2 against r²SCAN+rVV10": {"on_each_member's_sign": {"agree": 2, "disagree": 0}, "on_each_pair's_order": {"agree": 0, "disagree": 0, "too_close_to_tell": 1}, "mean_difference": -0.175, "mean_absolute_difference_as_percent_of_the_mean_size": 10.1, "mean_absolute_difference_in_changes_between_members_as_percent_of_their_mean_size": 33.3}, "ωB97M-V against r²SCAN+rVV10": {"on_each_member's_sign": {"agree": 2, "disagree": 0}, "on_each_pair's_order": {"agree": 0, "disagree": 0, "too_close_to_tell": 1}, "mean_difference": 0.14, "mean_absolute_difference_as_percent_of_the_mean_size": 8.1, "mean_absolute_difference_in_changes_between_members_as_percent_of_their_mean_size": 0.0}, "RPBE against r²SCAN+rVV10": {"on_each_member's_sign": {"agree": 2, "disagree": 0}, "on_each_pair's_order": {"agree": 0, "disagree": 0, "too_close_to_tell": 1}, "mean_difference": -0.08, "mean_absolute_difference_as_percent_of_the_mean_size": 4.6, "mean_absolute_difference_in_changes_between_members_as_percent_of_their_mean_size": 0.0}}}, {"quantity": "the largest rise on the whole way from the reactants to the products, any desorption included, in eV", "methods_and_checks": [{"for": ["Ge, at the two atoms of one dimer (Ge–GeH₃ and Ge–H)"], "about": "Plane-wave PAW DFT on slabs in the DFT code, with no zero-point terms. A learned potential proposed the structures, r²SCAN+rVV10 converged them, and any other method is a single point on those. This sort of step hasn't been checked against measurements. Where 17 of our saddles' energies from the gas were set against experiments, mostly for small molecules on silicon and metals, r²SCAN+rVV10 was off by 0.38 eV on average (70% of their mean size), and too low in 16. On the same structures the error was 0.30 eV (55%) in rev-vdW-DF2, 0.28 eV (51%) in RPBE. RPBE has no dispersion term, so can put a state that dispersion binds, as it does a large adsorbed molecule, far too high. The methods' agreement is therefore also counted without it."}, {"for": ["Si, at the two atoms of one dimer (Si–GeH₃ and Si–H)"], "about": "Plane-wave PAW DFT on slabs in the DFT code, with no zero-point terms. A learned potential proposed the structures, r²SCAN+rVV10 converged them, and any other method is a single point on those. This sort of step hasn't been checked against measurements. Where 17 of our saddles' energies from the gas were set against experiments, mostly for small molecules on silicon and metals, r²SCAN+rVV10 was off by 0.38 eV on average (70% of their mean size), and too low in 16. On the same structures the error was 0.30 eV (55%) in rev-vdW-DF2, 0.28 eV (51%) in RPBE. RPBE has no dispersion term, so can put a state that dispersion binds, as it does a large adsorbed molecule, far too high. The methods' agreement is therefore also counted without it. A value “on a cluster” is a hybrid's on the slab, corrected to the named method on a cluster that is cut from it, and so isn't independent of that hybrid's."}], "members": [{"member": "Ge, at the two atoms of one dimer (Ge–GeH₃ and Ge–H)", "note": "Its own record lists a doubt.", "r²SCAN+rVV10": 1.74, "HSE06-D3(BJ)": 1.78, "rev-vdW-DF2": 1.56, "RPBE": 1.66, "ωB97M-V": 1.88}, {"member": "Si, at the two atoms of one dimer (Si–GeH₃ and Si–H)", "note": "Its own record lists a doubt. In its lowest product a fragment is also bonded to a further atom of the surface, and other members may have missed such a form.", "r²SCAN+rVV10": 1.71, "CCSD(T) on a cluster": 1.89, "HSE06-D3(BJ)": 1.76, "rev-vdW-DF2": 1.54, "RPBE": 1.63, "ωB97M-V": 1.85}], "agreement": {"margin": 0.03, "all methods but RPBE and CCSD(T) on a cluster": {"on_each_member's_sign": {"agree": 2, "disagree": 0}, "on_each_pair's_order": {"agree": 0, "disagree": 0, "too_close_to_tell": 1}}, "all methods": {"on_each_member's_sign": {"agree": 2, "disagree": 0}, "on_each_pair's_order": {"agree": 0, "disagree": 0, "too_close_to_tell": 1}}, "HSE06-D3(BJ) against r²SCAN+rVV10": {"on_each_member's_sign": {"agree": 2, "disagree": 0}, "on_each_pair's_order": {"agree": 0, "disagree": 0, "too_close_to_tell": 1}, "mean_difference": 0.045, "mean_absolute_difference_as_percent_of_the_mean_size": 2.6, "mean_absolute_difference_in_changes_between_members_as_percent_of_their_mean_size": 33.3}, "rev-vdW-DF2 against r²SCAN+rVV10": {"on_each_member's_sign": {"agree": 2, "disagree": 0}, "on_each_pair's_order": {"agree": 0, "disagree": 0, "too_close_to_tell": 1}, "mean_difference": -0.175, "mean_absolute_difference_as_percent_of_the_mean_size": 10.1, "mean_absolute_difference_in_changes_between_members_as_percent_of_their_mean_size": 33.3}, "ωB97M-V against r²SCAN+rVV10": {"on_each_member's_sign": {"agree": 2, "disagree": 0}, "on_each_pair's_order": {"agree": 0, "disagree": 0, "too_close_to_tell": 1}, "mean_difference": 0.14, "mean_absolute_difference_as_percent_of_the_mean_size": 8.1, "mean_absolute_difference_in_changes_between_members_as_percent_of_their_mean_size": 0.0}, "RPBE against r²SCAN+rVV10": {"on_each_member's_sign": {"agree": 2, "disagree": 0}, "on_each_pair's_order": {"agree": 0, "disagree": 0, "too_close_to_tell": 1}, "mean_difference": -0.08, "mean_absolute_difference_as_percent_of_the_mean_size": 4.6, "mean_absolute_difference_in_changes_between_members_as_percent_of_their_mean_size": 0.0}}}, {"quantity": "the reaction energy, in eV", "methods_and_checks": [{"for": ["Ge, at the two atoms of one dimer (Ge–GeH₃ and Ge–H)"], "about": "Plane-wave PAW DFT on slabs in the DFT code, with no zero-point terms. A learned potential proposed the structures, r²SCAN+rVV10 converged them, and any other method is a single point on those. This sort of step hasn't been checked against measurements. Where 17 of our saddles' energies from the gas were set against experiments, mostly for small molecules on silicon and metals, r²SCAN+rVV10 was off by 0.38 eV on average (70% of their mean size), and too low in 16. On the same structures the error was 0.30 eV (55%) in rev-vdW-DF2, 0.28 eV (51%) in RPBE. RPBE has no dispersion term, so can put a state that dispersion binds, as it does a large adsorbed molecule, far too high. The methods' agreement is therefore also counted without it."}, {"for": ["Si, at the two atoms of one dimer (Si–GeH₃ and Si–H)"], "about": "Plane-wave PAW DFT on slabs in the DFT code, with no zero-point terms. A learned potential proposed the structures, r²SCAN+rVV10 converged them, and any other method is a single point on those. This sort of step hasn't been checked against measurements. Where 17 of our saddles' energies from the gas were set against experiments, mostly for small molecules on silicon and metals, r²SCAN+rVV10 was off by 0.38 eV on average (70% of their mean size), and too low in 16. On the same structures the error was 0.30 eV (55%) in rev-vdW-DF2, 0.28 eV (51%) in RPBE. RPBE has no dispersion term, so can put a state that dispersion binds, as it does a large adsorbed molecule, far too high. The methods' agreement is therefore also counted without it. A value “on a cluster” is a hybrid's on the slab, corrected to the named method on a cluster that is cut from it, and so isn't independent of that hybrid's."}], "members": [{"member": "Ge, at the two atoms of one dimer (Ge–GeH₃ and Ge–H)", "note": "Its own record lists a doubt.", "r²SCAN+rVV10": 1.32, "HSE06-D3(BJ)": 1.31, "rev-vdW-DF2": 1.04, "RPBE": 1.2, "ωB97M-V": 1.35}, {"member": "Si, at the two atoms of one dimer (Si–GeH₃ and Si–H)", "note": "Its own record lists a doubt. In its lowest product a fragment is also bonded to a further atom of the surface, and other members may have missed such a form.", "r²SCAN+rVV10": 1.41, "HSE06-D3(BJ)": 1.41, "rev-vdW-DF2": 1.16, "RPBE": 1.2, "ωB97M-V": 1.44}], "agreement": {"margin": 0.03, "all methods but RPBE": {"on_each_member's_sign": {"agree": 2, "disagree": 0}, "on_each_pair's_order": {"agree": 1, "disagree": 0}}, "all methods": {"on_each_member's_sign": {"agree": 2, "disagree": 0}, "on_each_pair's_order": {"agree": 0, "disagree": 0, "too_close_to_tell": 1}}, "HSE06-D3(BJ) against r²SCAN+rVV10": {"on_each_member's_sign": {"agree": 2, "disagree": 0}, "on_each_pair's_order": {"agree": 1, "disagree": 0}, "mean_difference": -0.005, "mean_absolute_difference_as_percent_of_the_mean_size": 0.4, "mean_absolute_difference_in_changes_between_members_as_percent_of_their_mean_size": 11.1}, "rev-vdW-DF2 against r²SCAN+rVV10": {"on_each_member's_sign": {"agree": 2, "disagree": 0}, "on_each_pair's_order": {"agree": 1, "disagree": 0}, "mean_difference": -0.265, "mean_absolute_difference_as_percent_of_the_mean_size": 19.4, "mean_absolute_difference_in_changes_between_members_as_percent_of_their_mean_size": 33.3}, "ωB97M-V against r²SCAN+rVV10": {"on_each_member's_sign": {"agree": 2, "disagree": 0}, "on_each_pair's_order": {"agree": 1, "disagree": 0}, "mean_difference": 0.03, "mean_absolute_difference_as_percent_of_the_mean_size": 2.2, "mean_absolute_difference_in_changes_between_members_as_percent_of_their_mean_size": 0.0}, "RPBE against r²SCAN+rVV10": {"on_each_member's_sign": {"agree": 2, "disagree": 0}, "on_each_pair's_order": {"agree": 0, "disagree": 0, "too_close_to_tell": 1}, "mean_difference": -0.165, "mean_absolute_difference_as_percent_of_the_mean_size": 12.1, "mean_absolute_difference_in_changes_between_members_as_percent_of_their_mean_size": 100.0}}}]}